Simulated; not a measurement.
{"formula": "C6H8GdNO9S", "space_group": "P-1", "property": "effective masses", "method": {"name": "r²SCAN+rVV10 without spin–orbit coupling or phonons, as the bare bands' conductivity masses, averaged over each edge's carriers at 300 K", "program": "The DFT code and BoltzTraP2 26.3.1", "known_error": "We have no test on magnets or on bands as narrow as its electrons' and holes', whose masses depend strongly on the functional, and whose real carriers often hop as small polarons."}, "notes": ["A carrier's mass is the harmonic mean over directions.", "The distance to the next band is the least at one k-point, among the states within 0.1 eV of the edge.", "A density-of-states mass is that of one band with both spins which would hold as many carriers.", "Spin–orbit coupling on its heavy atoms can change the masses markedly.", "The moments are held in their order, which a real crystal may have lost at 300 K. Another order, even of nearly the same energy, can halve or double a heavy mass.", "Values are capped at 50 mₑ. A heavier mass is only rough, and the interpolation's noise can make it far too light.", "Coordinates of k are in the reciprocal axes of the conventional cell.", "The remaining notes are on the crystal's structure and ground state.", "The gap in r²SCAN+rVV10 is typically 20 to 30% too narrow, by our tests.", "r²SCAN+rVV10 can choose the wrong magnetic order, or give one to a crystal that really has none."], "caution": "The crystal's structure or ground state is in some doubt; see the notes after the results.", "values": {"electron_mass_mₑ": 25, "electron_masses_by_direction_mₑ": {"at 2° from a": 11, "at 12° from the normal to the ab plane": "over 50", "at 7° from the normal to the ac plane": "over 50"}, "electron_density_of_states_mass_mₑ": 11, "effective_density_of_conduction_states_at_300_K_per_cm3": 8.9e+20, "conduction_bottom_at": "zone-boundary point k = (0, 0.5, −0.5)", "distance_to_the_next_conduction_band_of_its_spin_eV": 0.26, "distance_to_the_conduction_bottom_of_the_other_spin_eV": 0.01, "hole_mass_mₑ": "over 50", "hole_masses_by_direction_mₑ": {"at 12° from c": "over 50", "at 22° from [1−10]": "over 50", "at 16° from [110]": "over 50"}, "hole_density_of_states_mass_mₑ": 24, "effective_density_of_valence_states_at_300_K_per_cm3": 2.9e+21, "valence_top_at": "zone-boundary point k = (0, 0.5, 0)", "distance_to_the_next_valence_band_of_its_spin_eV": 0.01, "distance_to_the_valence_top_of_the_other_spin_eV": 0.01}, "structure": {"cell": {"a": 6.824, "b": 8.711, "c": 9.697, "alpha": 92.72, "beta": 103.52, "gamma": 98.32}, "sites": [["N", "2i", 0.2054, 0.239, 0.0323], ["H", "2i", 0.0323, 0.6735, 0.4636], ["H", "2i", 0.1551, 0.3182, 0.2224], ["H", "2i", 0.1829, 0.4206, 0.5494], ["H", "2i", 0.2277, 0.7393, 0.8704], ["H", "2i", 0.3589, 0.2681, 0.0771], ["H", "2i", 0.3652, 0.8522, 0.1209], ["H", "2i", 0.3792, 0.6203, 0.3633], ["H", "2i", 0.4896, 0.4434, 0.732], ["Gd", "2i", 0.3, 0.1091, 0.5955], ["C", "2i", 0.0736, 0.8575, 0.1631], ["C", "2i", 0.0799, 0.2701, 0.1149], ["C", "2i", 0.1273, 0.7627, 0.9371], ["C", "2i", 0.1433, 0.1741, 0.8937], ["C", "2i", 0.1629, 0.924, 0.3108], ["C", "2i", 0.2019, 0.8262, 0.0775], ["O", "2i", 0.0512, 0.9805, 0.3821], ["O", "2i", 0.1133, 0.3193, 0.5667], ["O", "2i", 0.2639, 0.6096, 0.5131], ["O", "2i", 0.2803, 0.1509, 0.832], ["O", "2i", 0.3118, 0.8526, 0.657], ["O", "2i", 0.3501, 0.9279, 0.3672], ["O", "2i", 0.3976, 0.2433, 0.4049], ["O", "2i", 0.4373, 0.6312, 0.7638], ["O", "2i", 0.4649, 0.6515, 0.2983], ["S", "2i", 0.4053, 0.7139, 0.6332]], "relaxed_in": "r²SCAN+rVV10", "starting_structure": "a measured one from the Crystallography Open Database"}, "ground_state": {"method": "r²SCAN+rVV10", "program": "dft", "energy_above_hull_meV_per_atom": 99, "magnetic_order": "ferromagnetic", "kind_of_order_is_decided_in_this_method": false}, "notes_on_the_results": {"notes": ["Electrons, whose edge lies at the zone-boundary point k = (0, 0.5, −0.5): 10.9 mₑ at 2° from a, 53 at 12° from the normal to the ab plane and 88 at 7° from the normal to the ac plane, with a harmonic mean of 24.6. Their density-of-states mass, that of one band with both spins which would hold as many carriers as all their valleys do, is 10.8 mₑ. At the edge's own wavevector, the next band of its spin lies 0.38 eV higher. Among the states within 0.1 eV of the edge, that vertical distance falls to about 0.26 eV. The other spin's edge lies about 0.01 eV higher.", "Holes, whose edge lies at the zone-boundary point k = (0, 0.5, 0): 110 mₑ at 12° from c, 340 at 22° from [1−10] and 710 at 16° from [110], with a harmonic mean of 230. Their density-of-states mass, that of one band with both spins which would hold as many carriers as all their valleys do, is 24.0 mₑ. At the edge's own wavevector, the next band of its spin lies 0.05 eV lower. Among the states within 0.1 eV of the edge, that vertical distance falls to about 0.01 eV. The other spin's edge lies about 0.01 eV lower.", "The interpolation failed our checks on a uniform k-mesh of 96 points, so these masses are from one of 270, with any finer points near the band edges.", "The remaining notes are on the crystal's structure and ground state.", "The magnetic order is undecided, since the lowest states are too close to rank with confidence."]}, "run_times": {"this_property": ["r²SCAN+rVV10 single point with band energies, 10 runs (52 atoms, 72 k-points, spin-polarised): from 46 s (bands at 1 k-point) to 3.3 min (bands at 320 k-points) on 16 vCPUs (AMD EPYC), summing to 22 min.", "BoltzTraP2, band interpolation and Boltzmann transport, 2 runs (52 atoms, 8 bands): 3 s (152 irreducible k-points) and 5 s (203 irreducible k-points) on 4 vCPUs (Intel Xeon).", "Together these used 5.8 vCPU-hours."]}}